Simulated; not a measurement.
{"formula": "Ca2Ni2Ag", "space_group": "Immm", "property": "electric field gradients and quadrupole couplings", "method": {"name": "r²SCAN", "program": "our DFT code", "known_error": "In our tests on 74 crystals, 83 quadrupole couplings of various elements lay typically 10% from the measured ones, and within 25% four times in five, though small ones can be far off."}, "notes": ["The gradients are for atoms at rest. Vzz is the tensor's principal value of largest size. A coupling is the size of eQVzz/h, for the isotope's tabulated quadrupole moment Q (Stone, IAEA, INDC(NDS)-0833, 2021).", "The gradient at Ni is less sure than the known error says. In our repeats of gradients over 0.3 × 10²¹ V/m² that passed our other checks, our DFT code's and VASP's sizes differed by over a quarter at 17 of 48 sites of Ni and 12 of 44 of Ir, against 4% of all others."], "caution": "Some of these results are doubtful; see the notes after them.", "values": {"sites": {"Ca": {"Vzz_1e21_V_per_m2": -2.22, "asymmetry": 0.89, "Vzz_axis": "along c", "isotope": "43Ca", "quadrupole_coupling_size_MHz": 2.19, "highest_NQR_line_MHz": 0.429}, "Ni": {"Vzz_1e21_V_per_m2": 1.88, "asymmetry": 0.03, "isotope": "61Ni", "quadrupole_coupling_size_MHz": 7.38, "highest_NQR_line_MHz": 3.69}, "Ag": {"Vzz_1e21_V_per_m2": 9.2, "asymmetry": 0.91}}}, "structure": {"cell": {"a": 4.328, "b": 5.284, "c": 8.543}, "sites": [["Ca", "4i", 0, 0, 0.2982], ["Ni", "4g", 0, 0.2783, 0], ["Ag", "2b", 0, 0.5, 0.5]], "relaxed_in": "r²SCAN", "starting_structure": "a guess, made by putting other elements into another crystal's structure, and relaxing or resizing it with learned potentials"}, "ground_state": {"method": "r²SCAN", "program": "our DFT code", "energy_above_hull_meV_per_atom": 76, "magnetic_order": "none"}, "notes_on_the_results": {"notes": ["At Ni and Ag, a coarser mesh of k-points may change the gradient by up to a quarter, or by 0.04 × 10²¹ V/m² where it is small.", "Where the asymmetry is near 1, Vzz's sign and axis say little."]}, "run_times": {"this_property": ["Our DFT code, r²SCAN single point with electric field gradients (5 atoms, 4,000 k-points): 12 s on 16 vCPUs (AMD EPYC).", "Our DFT code, r²SCAN single point with electric field gradients (5 atoms, 1,920 k-points): 83 s on 4 vCPUs (Intel Xeon).", "Together these used 8.7 vCPU-minutes."]}}